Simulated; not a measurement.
{"formula": "RhV2S6", "space_group": "C2/m", "property": "relaxed structure and formation energy", "method": {"name": "r²SCAN+rVV10", "program": "dft", "known_error": "On layered crystals in our tests, it missed measured formation enthalpies by 0.08 eV per atom and volumes by 1.9% on average. Its competing phases and elements may have used any of our builds. Put on one zero, their energies agreed within 0.13 meV per atom in nine of ten, but about one magnetic run in fifty ended in another state."}, "notes": ["A learned potential took the relaxation's first steps, and DFT finished it. No distortion of lower symmetry was looked for, except any that an order of spins or orbitals brings, so the crystal may be unstable against one.", "The hull is built from a list of measured and predicted phases of these elements, in the same method. Most of those were relaxed by a learned potential and then loosely by DFT, which in a few left the potential's cell as it was.", "In our tests the cohesive energies of 22 transition metals missed by 0.4 eV per atom on average, and a compound carries its elements' errors in proportion.", "The states at the Fermi level are averaged over about 0.1 eV.", "A label such as S1 counts that element's sites, in the structure's order.", "The formation energy is relative to fcc Rh, bcc V and orthorhombic S₈.", "Our list of phases has no other structure of this formula, so none was compared."], "structure": {"cell": {"a": 11.824, "b": 3.02, "c": 9.664, "beta": 115.86}, "sites": [["Rh", "2a", 0, 0, 0], ["V", "4i", 0.3221, 0, 0.7082], ["S", "4i", 0.0106, 0, 0.2437], ["S", "4i", 0.2154, 0, 0.1305], ["S", "4i", 0.3315, 0, 0.4561]], "relaxed_in": "r²SCAN+rVV10", "before_relaxation": {"source": "a calculated one from the Alexandria database", "space_group": "C2/m", "cell": {"a": 12.787, "b": 3.026, "c": 10.028, "beta": 119.12}, "sites": [["Rh", "2a", 0, 0, 0], ["V", "4i", 0.3256, 0, 0.7086], ["S", "4i", 0.0161, 0, 0.2408], ["S", "4i", 0.2074, 0, 0.1344], ["S", "4i", 0.3234, 0, 0.4587]]}}, "values": {"formation_energy_eV_per_atom": -0.771, "energy_above_hull_meV_per_atom": 147, "cohesive_energy_eV_per_atom": 4.57, "band_gap_eV": 0.0, "states_at_fermi_level_per_eV_per_atom": 0.39, "unenhanced_sommerfeld_coefficient_mJ_per_K2_per_mol_of_atoms": 0.92, "density_g_per_cm3": 4.25, "volume_Å3_per_atom": 17.25, "magnetic_order": "none", "dimensions_of_bonding": 2, "is_polar": false, "nearest_neighbours_Å": {"Rh–S": 2.3, "V–S": 2.35}, "neighbours": {"Rh": "4 S at 2.30 Å, 2 Rh at 3.02 Å and 4 V at 3.08 Å [RhS₄ square, angles 83 to 97°]", "V": "7 S at 2.35 to 2.49 Å, 2 V at 3.02 Å and 2 Rh at 3.08 Å", "S1": "1 Rh at 2.30 Å and 2 V at 2.37 Å", "S2": "1 Rh at 2.30 Å, 2 V at 2.35 Å and 1 S at 2.83 Å", "S3": "3 V (2 at 2.36 and 1 at 2.49 Å) and 3 S (1 at 2.83 and 2 at 2.85 Å)"}, "lowest_mixture_of_other_formulas": [{"formula": "V5S8", "space_group": "C2/m", "share_of_atoms": 0.562, "formation_energy_eV_per_atom": -1.218, "structure_is_from": "the Materials Project"}, {"formula": "Rh3S8", "space_group": "P2_1/c", "share_of_atoms": 0.407, "formation_energy_eV_per_atom": -0.525, "structure_is_by_analogy": true}, {"formula": "VS4", "space_group": "C2/c", "share_of_atoms": 0.031, "formation_energy_eV_per_atom": -0.661, "structure_is_from": "the Materials Project"}], "energy_above_that_mixture_meV_per_atom": 147}, "notes_on_the_results": {"notes": ["Through its 4 S, Rh shares edges with 4 V. Through its 7 S, V shares faces with 2 V, and edges with 2 Rh and 2 V.", "The strongest bonds, judged by their lengths, form layers, and the shortest contact between those is S–S at 3.33 Å.", "No lower state came from starting with parallel or opposed spins."]}, "run_times": {"relaxation_and_ground_state": ["The learned potential PET-OMat, first guess at the structure, which DFT may not use (9 atoms): 10 s on 4 vCPUs (AMD EPYC).", "r²SCAN+rVV10 single point, 4 runs (9 atoms): from 5 s (225 k-points, light settings) to 15 s (54 k-points, spin-polarised) on 4 vCPUs (AMD EPYC), summing to 32 s.", "r²SCAN+rVV10 single point, 9 runs (light settings): from 6 s (9 atoms, 288 k-points) to 17 s (18 atoms, 135 k-points, spin-polarised) on 16 vCPUs (AMD EPYC), summing to 94 s.", "r²SCAN+rVV10 relaxation, 3 runs (9 atoms): from 12 s (735 k-points, 4 steps) to 15 s (300 k-points, 8 steps) on 16 vCPUs (AMD EPYC), summing to 40 s.", "r²SCAN+rVV10 single point with band energies (9 atoms, 300 k-points, bands at 420 k-points): 10 s on 16 vCPUs (AMD EPYC).", "Together these used 41 vCPU-minutes."]}}